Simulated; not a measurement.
{"formula": "C5H11Cl2NO2PtS", "space_group": "P1", "property": "spin–orbit splittings at the band edges", "method": {"name": "r²SCAN with spin–orbit coupling", "program": "dft", "known_error": "In our tests on 11 semiconductors with no atom heavier than tellurium, r²SCAN's split-off energies were typically 5% under the measured ones (in Carrier and Wei, arXiv:cond-mat/0403409), while its gaps are usually too narrow, and its spin splittings have had only one test against measurement (Sakano et al., arXiv:1205.3005)."}, "notes": ["The bands, and so the gap, were made self-consistent with spin–orbit coupling, with no atom moved.", "Coordinates of k are in the reciprocal axes of the conventional cell.", "The remaining notes are on the crystal's structure and ground state.", "In a crystal of molecules, the gap in r²SCAN+rVV10 was typically 35 to 45% narrower than by G₀W₀ in our tests.", "With spin–orbit coupling a gap in r²SCAN+rVV10 is usually too narrow, so it needn't be nearer the real one than the gap without."], "values": {"r²SCAN_gap_without_the_coupling_eV": 3.33, "r²SCAN_gap_with_the_coupling_eV": 3.13, "valence_top_at": "near k = (0.08, 0, −0.42)", "conduction_bottom_at": "Γ", "valence_spin_splitting_meV": 21, "valence_spin_splitting_coefficient_α_eV_Å": 0.15, "conduction_spin_splitting_meV": 0, "conduction_spin_splitting_coefficient_α_eV_Å": "under 0.05"}, "structure": {"cell": {"a": 7.159, "b": 8.296, "c": 8.798, "alpha": 74.87, "beta": 84.52, "gamma": 77.06}, "sites": [["N", "1a", 0.0002, -0.0009, -0.0033], ["N", "1a", 0.4044, 0.204, 0.7203], ["H", "1a", 0.0108, 0.5602, 0.7939], ["H", "1a", 0.1187, 0.1547, 0.1861], ["H", "1a", 0.101, 0.6724, 0.4587], ["H", "1a", 0.135, 0.4235, 0.9641], ["H", "1a", 0.1472, 0.9893, 0.9859], ["H", "1a", 0.1997, 0.5145, 0.2699], ["H", "1a", 0.2152, 0.1418, 0.5897], ["H", "1a", 0.2434, 0.743, 0.7869], ["H", "1a", 0.2934, 0.2777, 0.7689], ["H", "1a", 0.3471, 0.8764, 0.5376], ["H", "1a", 0.4043, 0.6054, 0.9346], ["H", "1a", 0.4197, 0.5685, 0.7418], ["H", "1a", 0.4715, 0.1182, 0.3609], ["H", "1a", 0.5146, 0.2691, 0.6994], ["H", "1a", 0.5908, 0.8191, 0.4758], ["H", "1a", 0.6402, 0.1053, 0.5002], ["H", "1a", 0.6813, 0.2824, 0.2072], ["H", "1a", 0.7832, 0.9876, 0.1721], ["H", "1a", 0.854, 0.4011, 0.2161], ["H", "1a", 0.9642, 0.1008, 0.3501], ["H", "1a", 0.9602, 0.6115, 0.9806], ["H", "1a", 0.9782, 0.8934, 0.9681], ["Pt", "1a", 0.4928, 0.9894, 0.8964], ["Pt", "1a", 0.885, 0.1974, 0.8176], ["C", "1a", 0.0008, 0.5083, 0.9209], ["C", "1a", 0.0343, 0.8121, 0.2555], ["C", "1a", 0.2764, 0.3767, 0.4719], ["C", "1a", 0.3452, 0.1956, 0.5674], ["C", "1a", 0.3866, 0.6649, 0.8096], ["C", "1a", 0.4918, 0.895, 0.5455], ["C", "1a", 0.4985, 0.0831, 0.4866], ["C", "1a", 0.8259, 0.3004, 0.1679], ["C", "1a", 0.9372, 0.988, 0.163], ["C", "1a", 0.9731, 0.1356, 0.2212], ["O", "1a", 0.0261, 0.7904, 0.4077], ["O", "1a", 0.1086, 0.7009, 0.1865], ["O", "1a", 0.2357, 0.4963, 0.5358], ["O", "1a", 0.2548, 0.3906, 0.3233], ["S", "1a", 0.5616, 0.7978, 0.7492], ["S", "1a", 0.8069, 0.3957, 0.9573], ["Cl", "1a", 0.4371, 0.1819, 0.0555], ["Cl", "1a", 0.5917, 0.7641, 0.1121], ["Cl", "1a", 0.7686, 0.4091, 0.5962], ["Cl", "1a", 0.9552, 0.9931, 0.6695]], "relaxed_in": "r²SCAN+rVV10", "starting_structure": "a measured one from the Crystallography Open Database"}, "ground_state": {"method": "r²SCAN+rVV10", "program": "dft", "energy_above_hull_meV_per_atom": 162, "magnetic_order": "none"}, "notes_on_the_results": {"notes": ["Without the coupling, neither edge is a threefold level that lies clear of the other bands, so no split-off energy is given.", "Spins at the valence edge: the band's two branches lie 21 meV apart. The edge lies 0.095 Å⁻¹ from the zone-boundary point k = (0, 0, 0.5), where time reversal makes them meet, and 6.4 meV higher than the band there. Near that point they part by 2αk, with a linear coefficient α of 0.15 eV Å roughly along [1 0 0] and next to nothing across it. The spins keep mostly to one axis, roughly along [2 −3 −3]. Their component along it makes up 98% of their squared length, with each direction of k weighted by its splitting squared. Rashba's pattern makes up 51% of the spins' squared length, with the same weights.", "Spins at the conduction edge: the band's two branches lie within 1 meV of each other. Near Γ they have no splitting that is linear in k, or one with a coefficient under 0.05 eV Å. The fit gives about 0.036, which is too small to be resolved here."]}, "run_times": {"this_property": ["r²SCAN single point, 2 runs (46 atoms): 13 s (24 k-points) and 20 s (90 k-points) on 16 vCPUs (AMD EPYC).", "r²SCAN single point with band energies, 3 runs (46 atoms, 24 k-points): from 14 s (bands at 15 k-points) to 41 s (bands at 107 k-points) on 16 vCPUs (AMD EPYC), summing to 72 s.", "r²SCAN+SOC single point with band energies (46 atoms, 24 k-points, with a search for the band edges over many further k-points): 2.1 min on 16 vCPUs (AMD EPYC).", "Together these used 62 vCPU-minutes."]}}